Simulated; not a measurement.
{"property": "hyperfine couplings of a paramagnetic defect, as ESR and ENDOR would see them", "host": "β-Ga₂O₃", "formula": "Ga2O3", "defect": "Mn on a site of Ga", "symbol": "Mn_Ga", "charge": 1, "spin_S": "3/2", "lies_on": "site 2 of Ga's 2 kinds (6 O at a mean 2.00 Å in the crystal)", "method": "Every coupling is calculated by DFT, and not measured, in the plane-wave PAW program VASP 6.6.1 (a patched build), with the tensors as in Szász, Hornos, Marsman and Gali (Phys. Rev. B 88, 075202). Each is under its method's name: the screened hybrid HSE06; DD-PBE0, an unscreened hybrid with a share of 1/ε∞ = 0.265 of exact exchange (with ε∞ from r²SCAN in our DFT code); the meta-GGA r²SCAN; or the GGA PBEsol. With less exact exchange a trapped carrier tends to spread further. The cell has 170 sites, on r²SCAN's lattice from our DFT code, with the Γ point alone, a cutoff of 405 eV and the PAW files Ga_d_GW, Mn_pv and O. The starting structure and the spin came from an earlier search over sites, shapes and spins, in r²SCAN and HSE06 in our DFT code. HSE06 relaxed it at that spin, aiming at forces under 0.05 eV/Å. Each method was then made self-consistent at that one structure and spin, from HSE06's orbitals. The contact term includes VASP's perturbative term for the core's polarisation at Mn and O, which VASP finds with a GGA's potential in every method. It leaves out the frozen core's polarisation at Ga. No zero-field splitting is given, since this method can't give one for spins on heavier atoms or on separate anions. The calculation is scalar-relativistic, with no spin–orbit coupling, and so has no g shift and no orbital term. It has no vibrations either. Nuclear spins, moments and abundances are from EasySpin's table, after Stone (IAEA INDC(NDS)-0658 and 0650).", "lab_check": "For transition-metal guests' own nuclei, the method missed its check against 28 measured couplings: HSE06's median error in a coupling's size was 39%, with 8 within 30%. DD-PBE0's was 39%, r²SCAN's 51% and PBEsol's 48%. Even the 16 d³ and d⁵ ions of V to Fe, which have little orbital moment, were all too small in size in HSE06, by 30 to 57%. The 5 d⁷ and d⁸ ions of Co, Ni and Cu, whose orbital term is left out, were all too large, by 15 to 216%. For nuclei other than transition-metal guests' own, the method passed its check against 73 measured couplings of 45 centres: HSE06's median error in a coupling's size was 7%, with 65 within 30%. DD-PBE0's was 7%, r²SCAN's 10% and PBEsol's 19%. HSE06's median error in 16 measured quadrupole couplings' sizes was 8%, and 58 of 71 centres had the point group of their source's model. Signs weren't checked, and many of the measured values were read from abstracts or from others' tables. Another 8 measured centres have no finished calculation.", "known_error": "In tests in HSE06 on a few centres, the largest coupling of the atom with the most spin changed by up to 7% in a cell twice as large (5 centres, in SiC, AlN, Si₃N₄ and HfO₂), by up to 3% with a higher cutoff and finer grids (9 centres), and by under 1% when relaxed further (10). In the first two of those tests, weaker couplings changed by up to 11% and 6%. All of those were at the Γ point. For five more centres in smaller cells of InGaZnO₄, In₂O₃ and ZnO, three of them at a mean-value point, the higher cutoff and finer grids changed none by over 4%. In narrower gaps the spin reaches further, and the errors are larger: for Se⁺ in Si, in PBEsol, 512 sites on a mesh changed the nearest Si's coupling by about 20%, and a weaker one by over a factor of two. Each PAW file was tested on a few small radicals or free ions, against all-electron X2C in PySCF in the same functional, with the coupling's operator by our own code. Each isotope below has VASP's error in a for the worst test with s-like spin, and for the worst with pure p or d spin, whose a comes from polarisation alone, where there was such a test. Those errors are percentages of the all-electron HSE06 value, and a positive one lies on the side away from zero. With p or d spin, much of r²SCAN's and PBEsol's difference from HSE06 in a is this error in the core's treatment, so b and the atoms' spins compare the functionals more fairly. The field gradients weren't tested in that way. Quadrupole couplings of B, Zn, Ga, Ge and In may be somewhat off. Searching 47 defects again, with three times the random moves, found a state that was over 0.1 eV lower at 5 of their 154 stable charges (3%), all in oxides.", "definitions": "Couplings are for H = S·A·I, with the state's whole spin S, and include the sign of the isotope's magnetic moment. The isotropic part a is the contact term. The axial part b is half of the dipolar principal value of largest size, so an axial tensor has a + 2b along its axis and a − b across it. At g = 2, 28.0 MHz splits a line by 1 mT. Vzz is the electric field gradient's principal value of largest size, and η is |Vxx − Vyy|/|Vzz|. In the methods other than HSE06, b and Vzz are from the principal values whose axes lie nearest to HSE06's. An atom's spin is the net spin, in electrons, of all the space that is nearer to it than to any other atom, so a vacancy's is shared among its neighbours. The parts by angular momentum are those within its PAW sphere, which misses much of a diffuse orbital and can take in some of a neighbour's. Places are in Å from the defect's middle. They and the axes are in the Cartesian frame of the primitive cell below. A small v is a vacancy.", "notes": ["Spin lies in the d shell of Mn. Except in high-spin d⁵ and octahedral d³, the missing orbital term can change its couplings by up to a factor of three, or even their sign."], "structure_in_HSE06": {"in_words": "One Mn lies on a 6-fold site of Ga, with 6 O at 1.87 to 1.97 Å.", "atoms_as_element_x_y_z_spin": ["Mn 0.00 0.00 0.00 2.99", "O 0.31 1.43 -1.17 0.01", "O 0.31 -1.43 -1.17 0.01", "O -1.85 0.00 -0.37 0.02", "O 1.84 0.00 0.57 -0.03", "O -0.17 -1.45 1.33 -0.02", "O -0.17 1.45 1.33 -0.02"]}, "spin_on_all_atoms_by_element": {"HSE06": {"Ga": 0.03, "Mn": 2.99, "O": -0.02}, "DD-PBE0": {"Ga": 0.03, "Mn": 3.0, "O": -0.03}, "r²SCAN": {"Ga": 0.04, "Mn": 2.85, "O": 0.11}, "PBEsol": {"Ga": 0.05, "Mn": 2.72, "O": 0.23}}, "isotopes": {"⁵⁵Mn": {"I": "5/2", "γ/2π_MHz/T": 10.529, "Q_barn": 0.33, "natural_abundance_percent": 100.0, "tests_on_radicals": {"with pure d spin": {"all_electron_a_in_HSE06_MHz": -291, "VASP's_error_percent": {"HSE06": -9, "r²SCAN": 13, "PBEsol": 0}}}}, "⁶⁹Ga": {"I": "3/2", "γ/2π_MHz/T": 10.248, "Q_barn": 0.171, "natural_abundance_percent": 60.108, "tests_on_radicals": {"with s-like spin": {"all_electron_a_in_HSE06_MHz": 1783, "VASP's_error_percent": {"HSE06": -1, "r²SCAN": -3, "PBEsol": 0}}, "with pure p spin": {"all_electron_a_in_HSE06_MHz": -310, "VASP's_error_percent": {"HSE06": 22, "r²SCAN": 31, "PBEsol": 5}}, "VASP's_error_in_b_in_HSE06_percent": -2}}, "¹⁷O": {"I": "5/2", "γ/2π_MHz/T": -5.774, "Q_barn": -0.0256, "natural_abundance_percent": 0.038, "tests_on_radicals": {"with s-like spin": {"all_electron_a_in_HSE06_MHz": -275, "VASP's_error_percent": {"HSE06": 3, "r²SCAN": 15, "PBEsol": 6}}, "with pure p spin": {"all_electron_a_in_HSE06_MHz": -58.8, "VASP's_error_percent": {"HSE06": 5, "r²SCAN": 69, "PBEsol": 19}}, "VASP's_error_in_b_in_HSE06_percent": 2}}}, "about_the_shells": "No symmetry was imposed on the runs. The approximate point group has those of the crystal's operations that keep the nearby atoms within 0.07 Å (0.2 Å in a flexible network, if its bonds match), and the main spins and their couplings within 15%, in HSE06 or on a mesh if one was run. Spins and tensors are averaged over it, since the supercell and its k-point often have less symmetry than the defect. Where they split like nuclei by more than that, the group found is too low. A shell is the nuclei of one element that lie about as far from the defect's middle and whose principal values match within about 5% of the largest, by symmetry or by chance. Its values are their mean, and its place, neighbours and axis are those of one of them. Only the defect's own atoms, those with the most spin and the most strongly coupled are given, and none that lies nearly as close to the defect's image in the next cell. The values are for one frozen structure, whose spin can be gathered on fewer atoms than ESR finds. A real centre that hops or tunnels between like distortions shows their average, and one on another of the host's sites may differ.", "approximate_point_group": "Cs", "shells": [{"nucleus": "⁵⁵Mn", "count": 1, "role": "the defect's own and the one with the most spin in HSE06", "place_Å": "0.00 0.00 0.00", "neighbours": "6 O at 1.87 to 1.97 Å", "spin_on_each_atom": {"HSE06": 2.99, "DD-PBE0": 2.997, "r²SCAN": 2.85, "PBEsol": 2.717}, "spin_in_its_sphere_in_HSE06": {"s": 0.017, "p": 0.03, "d": 2.949}, "isotropic_a_MHz": {"HSE06": -123, "DD-PBE0": -125, "r²SCAN": -108, "PBEsol": -117}, "core's_part_of_a_in_HSE06_MHz": -258, "axial_b_MHz": {"HSE06": 3.96, "DD-PBE0": 3.96, "r²SCAN": 3.45, "PBEsol": 3.95}, "principal_values_in_HSE06_MHz": [-128, -126, -115], "axis_of_b_in_HSE06": "-0.49 0.00 0.87", "quadrupole_coupling_eQVzz/h_MHz": {"HSE06": 8.94, "DD-PBE0": 8.88, "r²SCAN": 10.4, "PBEsol": 9.11}, "η_in_HSE06": 0.85}, {"nucleus": "⁶⁹Ga", "count": 2, "place_Å": "0.01 -3.06 -0.05", "from_the_nearest_atom_with_the_most_spin_Å": 3.06, "neighbours": "6 O at 1.92 to 2.13 Å", "spin_on_each_atom": {"HSE06": 0.005, "DD-PBE0": 0.005, "r²SCAN": 0.005, "PBEsol": 0.007}, "spin_in_its_sphere_in_HSE06": {"s": 0.003, "p": 0.003}, "isotropic_a_MHz": {"HSE06": 17.8, "DD-PBE0": 17.6, "r²SCAN": 20.5, "PBEsol": 24.5}, "axial_b_MHz": {"HSE06": 1.18, "DD-PBE0": 1.18, "r²SCAN": 1.21, "PBEsol": 1.32}, "principal_values_in_HSE06_MHz": [20.2, 16.8, 16.5], "axis_of_b_in_HSE06": "0.01 1.00 0.00", "quadrupole_coupling_eQVzz/h_MHz": {"HSE06": 16.0, "DD-PBE0": 16.0, "r²SCAN": 15.3, "PBEsol": 15.1}, "η_in_HSE06": 0.63}, {"nucleus": "⁶⁹Ga", "count": 2, "place_Å": "1.75 1.53 2.05", "from_the_nearest_atom_with_the_most_spin_Å": 3.1, "neighbours": "6 O at 1.92 to 2.13 Å", "spin_on_each_atom": {"HSE06": 0.003, "DD-PBE0": 0.003, "r²SCAN": 0.004, "PBEsol": 0.004}, "spin_in_its_sphere_in_HSE06": {"s": 0.002, "p": 0.002}, "isotropic_a_MHz": {"HSE06": 11.1, "DD-PBE0": 11.0, "r²SCAN": 12.7, "PBEsol": 15.1}, "axial_b_MHz": {"HSE06": 1.0, "DD-PBE0": 0.99, "r²SCAN": 1.0, "PBEsol": 1.05}, "principal_values_in_HSE06_MHz": [13.1, 10.2, 10.0], "axis_of_b_in_HSE06": "0.56 0.46 0.69", "quadrupole_coupling_eQVzz/h_MHz": {"HSE06": 10.8, "DD-PBE0": 10.9, "r²SCAN": 10.4, "PBEsol": 10.3}, "η_in_HSE06": 0.7}, {"nucleus": "⁶⁹Ga", "count": 2, "place_Å": "-0.11 -1.50 -2.99", "from_the_nearest_atom_with_the_most_spin_Å": 3.35, "neighbours": "4 O at 1.82 to 1.87 Å", "spin_on_each_atom": {"HSE06": 0.003, "DD-PBE0": 0.003, "r²SCAN": 0.004, "PBEsol": 0.005}, "spin_in_its_sphere_in_HSE06": {"s": 0.002, "p": 0.002}, "isotropic_a_MHz": {"HSE06": 9.07, "DD-PBE0": 8.94, "r²SCAN": 10.3, "PBEsol": 11.4}, "axial_b_MHz": {"HSE06": 0.88, "DD-PBE0": 0.87, "r²SCAN": 0.96, "PBEsol": 1.08}, "principal_values_in_HSE06_MHz": [10.8, 8.34, 8.04], "axis_of_b_in_HSE06": "0.05 0.34 0.94", "quadrupole_coupling_eQVzz/h_MHz": {"HSE06": 17.2, "DD-PBE0": 17.3, "r²SCAN": 16.9, "PBEsol": 16.9}, "η_in_HSE06": 0.21}, {"nucleus": "⁶⁹Ga", "count": 1, "place_Å": "3.24 0.00 -0.70", "from_the_nearest_atom_with_the_most_spin_Å": 3.31, "neighbours": "4 O at 1.82 to 1.89 Å", "spin_on_each_atom": {"HSE06": 0.003, "DD-PBE0": 0.003, "r²SCAN": 0.003, "PBEsol": 0.004}, "spin_in_its_sphere_in_HSE06": {"s": 0.001, "p": 0.002}, "isotropic_a_MHz": {"HSE06": 7.0, "DD-PBE0": 6.91, "r²SCAN": 8.07, "PBEsol": 8.75}, "axial_b_MHz": {"HSE06": 0.87, "DD-PBE0": 0.87, "r²SCAN": 0.91, "PBEsol": 0.95}, "principal_values_in_HSE06_MHz": [8.74, 6.19, 6.08], "axis_of_b_in_HSE06": "0.94 0.00 -0.33", "quadrupole_coupling_eQVzz/h_MHz": {"HSE06": 17.3, "DD-PBE0": 17.4, "r²SCAN": 16.6, "PBEsol": 16.4}, "η_in_HSE06": 0.33}, {"nucleus": "¹⁷O", "count": 2, "place_Å": "0.31 -1.43 -1.17", "from_the_nearest_atom_with_the_most_spin_Å": 1.88, "neighbours": "2 Ga at 1.87 to 2.00 Å and 1 Mn at 1.88 Å", "spin_on_each_atom": {"HSE06": 0.006, "DD-PBE0": 0.004, "r²SCAN": 0.034, "PBEsol": 0.059}, "spin_in_its_sphere_in_HSE06": {"p": -0.007}, "isotropic_a_MHz": {"HSE06": -0.05, "DD-PBE0": 0.04, "r²SCAN": -2.55, "PBEsol": -0.96}, "core's_part_of_a_in_HSE06_MHz": -0.18, "axial_b_MHz": {"HSE06": 4.27, "DD-PBE0": 4.28, "r²SCAN": 3.56, "PBEsol": 3.63}, "principal_values_in_HSE06_MHz": [8.49, -6.78, -1.85], "axis_of_b_in_HSE06": "-0.21 0.86 0.46", "quadrupole_coupling_eQVzz/h_MHz": {"HSE06": 5.97, "DD-PBE0": 5.98, "r²SCAN": 5.61, "PBEsol": 5.32}, "η_in_HSE06": 0.63}, {"nucleus": "¹⁷O", "count": 1, "place_Å": "1.84 0.00 0.57", "from_the_nearest_atom_with_the_most_spin_Å": 1.92, "neighbours": "3 Ga at 1.89 to 2.13 Å and 1 Mn at 1.92 Å", "spin_on_each_atom": {"HSE06": -0.028, "DD-PBE0": -0.029, "r²SCAN": -0.012, "PBEsol": -0.003}, "spin_in_its_sphere_in_HSE06": {"s": -0.001, "p": -0.036}, "isotropic_a_MHz": {"HSE06": 1.19, "DD-PBE0": 1.27, "r²SCAN": -0.17, "PBEsol": 0.09}, "core's_part_of_a_in_HSE06_MHz": -1.91, "axial_b_MHz": {"HSE06": 3.03, "DD-PBE0": 3.05, "r²SCAN": 2.31, "PBEsol": 2.15}, "principal_values_in_HSE06_MHz": [7.25, -2.08, -1.62], "axis_of_b_in_HSE06": "0.86 0.00 0.51", "quadrupole_coupling_eQVzz/h_MHz": {"HSE06": 2.92, "DD-PBE0": 2.92, "r²SCAN": 2.74, "PBEsol": 2.62}, "η_in_HSE06": 0.98}, {"nucleus": "¹⁷O", "count": 1, "place_Å": "-1.85 0.00 -0.37", "from_the_nearest_atom_with_the_most_spin_Å": 1.89, "neighbours": "2 Ga at 1.87 Å and 1 Mn at 1.89 Å", "spin_on_each_atom": {"HSE06": 0.021, "DD-PBE0": 0.02, "r²SCAN": 0.041, "PBEsol": 0.06}, "spin_in_its_sphere_in_HSE06": {"s": -0.001, "p": 0.007}, "isotropic_a_MHz": {"HSE06": 1.29, "DD-PBE0": 1.37, "r²SCAN": -1.45, "PBEsol": 0.45}, "core's_part_of_a_in_HSE06_MHz": 0.62, "axial_b_MHz": {"HSE06": 2.77, "DD-PBE0": 2.76, "r²SCAN": 2.47, "PBEsol": 2.64}, "principal_values_in_HSE06_MHz": [6.84, -4.18, 1.22], "quadrupole_coupling_eQVzz/h_MHz": {"HSE06": 7.0, "DD-PBE0": 7.0, "r²SCAN": 6.68, "PBEsol": 6.42}, "η_in_HSE06": 0.4}], "agreement_between_methods": {"about": "Each is against HSE06. The overlap is 1 − Σ|s − s′|/Σ(|s| + |s′|) over all atoms, and is 1 where their spins are the same. The counts and the mean are over the shells above that have a principal value of 5 MHz or more in HSE06, and the mean is of the changes' sizes, in the principal value whose axis lies nearest to that of HSE06's largest. DD-PBE0 has nearly HSE06's share of exact exchange in this host, so their agreement is little test.", "DD-PBE0": {"overlap_of_the_atoms'_spins": 1.0, "shells_with_the_same_sign_of_a": "7 of 8", "same_strongest_shell": true, "mean_change_in_the_largest_principal_value_percent": 1}, "r²SCAN": {"overlap_of_the_atoms'_spins": 0.96, "shells_with_the_same_sign_of_a": "6 of 8", "same_strongest_shell": true, "mean_change_in_the_largest_principal_value_percent": 25}, "PBEsol": {"overlap_of_the_atoms'_spins": 0.91, "shells_with_the_same_sign_of_a": "8 of 8", "same_strongest_shell": true, "mean_change_in_the_largest_principal_value_percent": 25}}, "host_crystal": {"space_group": "C2/m", "primitive_cell_Å": ["0.0000 3.0398 0.0000", "-1.3888 0.0000 5.6410", "6.1283 -1.5199 0.0022"], "supercell_matrix": [[-2, -2, -1], [-4, 1, 0], [1, -1, -2]], "nearest_image_Å": 12.6}, "run_times": ["a rough start in PBEsol or PBEsol+U, an HSE06 relaxation, and the couplings in HSE06 and then in the three other methods, in VASP (170 atoms): 8,991 s on 32 vCPUs (AMD EPYC)."]}